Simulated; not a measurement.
{"formula": "MnSeO4·H2O", "space_group": "C2/c", "property": "effective masses", "method": {"name": "r²SCAN+U without spin–orbit coupling or phonons, as the bare bands' conductivity masses, averaged over each edge's carriers at 300 K", "program": "The DFT code and BoltzTraP2 26.3.1"}, "notes": ["A carrier's mass is the harmonic mean over directions.", "The distance to the next band is the least at one k-point, among the states within 0.1 eV of the edge.", "The moments are held in their order, which a real crystal may have lost at 300 K. Another order, even of nearly the same energy, can halve or double a heavy mass.", "These masses can depend strongly on the U, and with the same U two codes differed by a quarter in one of our tests. Real carriers in such a crystal may hop as small polarons, which are left out.", "The remaining notes are on the crystal's structure and ground state.", "In our tests on oxides of divalent Mn or Ni, the gap in r²SCAN with a U was mostly too narrow, by up to 1.8 eV.", "r²SCAN+U can choose the wrong magnetic order, or give one to a crystal that really has none."], "caution": "Some of these results are doubtful; see the notes after them.", "structure": {"cell": {"a": 7.106, "b": 8.265, "c": 7.884, "beta": 116.13}, "sites": [["Mn", "4c", 0.25, 0.25, 0], ["H", "8f", 0.0834, 0.0411, 0.7076], ["Se", "4e", 0, 0.4137, 0.25], ["O", "4e", 0, 0.8886, 0.25], ["O", "8f", 0.0119, 0.3017, 0.0836], ["O", "8f", 0.2109, 0.4695, 0.8408]], "relaxed_in": "r²SCAN+U (U = 1.7 eV on Mn)", "starting_structure": "a calculated one from the Materials Project"}, "values": {"electron_mass_mₑ": 0.55, "electron_masses_by_direction_mₑ": {"at 15° from the normal to the ab plane": 0.6, "across that direction": 0.53}, "electron_density_of_states_mass_mₑ": 0.54, "effective_density_of_conduction_states_at_300_K_per_cm3": 1e+19, "distance_to_the_next_conduction_band_of_its_spin_eV": 1.3, "hole_mass_mₑ": 7.1, "hole_masses_by_direction_mₑ": {"at 2° from [10−1]": 5.1, "along b": 8.0, "at 5° from [101]": 9.7}, "hole_density_of_states_mass_mₑ": 5.4, "effective_density_of_valence_states_at_300_K_per_cm3": 3.1e+20, "distance_to_the_next_valence_band_of_its_spin_eV": 0.0}, "ground_state": {"method": "r²SCAN+U", "program": "dft", "energy_above_hull_meV_per_atom": 22, "magnetic_order": "antiferromagnetic"}, "notes_on_the_results": {"notes": ["The magnetic cell is twice as large as the crystal's primitive cell. That folds the bands, so the next band can be the same one, brought from another wavevector."], "on_the_method": {"known_error": "We have no test on magnets or on bands as narrow as its holes', whose masses depend strongly on the functional and the U, and whose real carriers often hop as small polarons."}}, "run_times": {"this_property": ["r²SCAN+U single point with band energies, 5 runs (36 atoms, 120 k-points, spin-polarised): from 38 s (bands at 50 k-points) to 86 s (bands at 320 k-points) on 16 vCPUs (AMD EPYC), summing to 5.2 min.", "BoltzTraP2, band interpolation and Boltzmann transport (36 atoms, 6 bands, 361 irreducible k-points): 3 s on 4 vCPUs (Intel Xeon).", "Together these used 83 vCPU-minutes."]}}